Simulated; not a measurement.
{"formula": "Ag5VS4Cl2", "space_group": "Amm2", "property": "elastic stiffness", "method": {"name": "r²SCAN, from the stresses under strains of about 1% with the atoms relaxed, at 0 K", "program": "dft", "known_error": "In our tests of r²SCAN on semiconductors and insulators without moments, the bulk modulus was typically 6% from the measured one (167 crystals), and the shear modulus 4%, mostly too high (57)."}, "notes": ["The constants are the independent ones, in Voigt's notation, with x along a and y in the plane of a and b.", "The first three moduli are a polycrystal's, as Hill's means of Reuss's and Voigt's bounds, and they give the sound speeds and the Debye temperature. The hydrostatic bulk modulus is a single crystal's, in the limit of zero pressure. The minimum conductivity is Cahill's estimate of what vibrations alone would carry in the same solid fully disordered, at high temperature, and isn't the crystal's.", "An elastically stable crystal can still have unstable vibrations.", "The remaining notes are on the crystal's structure and ground state.", "r²SCAN puts Cu's and Ag's filled d levels too high, so such a compound's gap is typically 0.6 to 1.1 eV too narrow, and can close."], "caution": "Some of these results are doubtful; see the notes after them.", "values": {"bulk_modulus_GPa": 52.0, "shear_modulus_GPa": 8.1, "young_modulus_GPa": 23.1, "poisson_ratio": 0.43, "elastically_stable": true, "elastic_constants_GPa": {"C11": 68.3, "C12": 41.7, "C13": 40.6, "C22": 69.9, "C23": 50.6, "C33": 65.0, "C44": 13.9, "C55": 6.9, "C66": 3.0}, "density_g_per_cm3": 5.04, "hydrostatic_bulk_modulus_GPa": 51.8, "bulk_modulus_bounds_GPa": [51.8, 52.1], "shear_modulus_bounds_GPa": [6.8, 9.4], "universal_anisotropy_index": 2.0, "bulk_over_shear_modulus": 6.4, "young_moduli_along_x_y_z_GPa": [39.6, 28.1, 25.9], "linear_compressibilities_along_x_y_z_per_TPa": [7.63, 4.74, 6.93], "longitudinal_sound_speed_km_per_s": 3.53, "transverse_sound_speed_km_per_s": 1.27, "mean_sound_speed_km_per_s": 1.44, "debye_temperature_K": 154, "minimum_lattice_thermal_conductivity_W_per_m_K": 0.43}, "structure": {"cell": {"a": 7.333, "b": 11.368, "c": 6.237}, "sites": [["Ag", "2a", 0, 0, 0], ["Ag", "8f", 0.2898, 0.1813, 0.4903], ["V", "2b", 0.5, 0, 0.0601], ["S", "4c", 0.2589, 0, 0.2631], ["S", "4e", 0.5, 0.1538, 0.8526], ["Cl", "4d", 0, 0.1785, 0.7374]], "relaxed_in": "r²SCAN", "starting_structure": "a calculated one, made by putting other elements into a structure from the Materials Project or the Crystallography Open Database and relaxing it with the learned potential PET-OMat"}, "ground_state": {"method": "r²SCAN", "program": "dft", "energy_above_hull_meV_per_atom": 10, "magnetic_order": "none"}, "notes_on_the_results": {"notes": ["The crystal is so anisotropic that its polycrystal's shear modulus, and what follows from that, is only a rough guide."]}, "run_times": {"this_property": ["r²SCAN relaxation in a fixed cell for the elastic constants, 7 runs (12 atoms, 240 k-points): from 28 s (4 steps) to 83 s (5 steps) on 16 vCPUs (Intel Xeon), summing to 7.0 min.", "r²SCAN single point for the elastic constants (12 atoms, 240 k-points): 47 s on 4 vCPUs (Intel Xeon).", "Together these used 1.9 vCPU-hours."]}}